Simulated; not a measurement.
{"formula": "Zr2PdPt9", "space_group": "P4/mmm", "property": "plasma frequency and Fermi velocity", "method": {"name": "r²SCAN", "program": "The DFT code and BoltzTraP2 26.3.1", "known_error": "In our tests on 28 metals, its plasma frequencies missed the measured ones by 13% in the median and were mostly too high, most of all in the magnets Fe and FeSn, at 1.7 and 2.6 times the measured."}, "notes": ["BoltzTraP2 interpolated the bands from 1734 irreducible k-points. The sums over the Fermi surface are at 300 K, without spin–orbit coupling. The plasma frequency is Drude's, unscreened. All electrons are taken to have one mean free path λ, which isn't calculated. Correlations that make electrons heavier are left out."], "values": {"plasma_frequency_eV": 4.06, "rms_fermi_velocity_1e5_m_per_s": 3.5, "resistivity_times_mean_free_path_1e-16_ohm_m2": 12.2, "lowest_plasma_frequency_eV": 2.96, "highest_plasma_frequency_eV": 4.51, "resistivity_times_mean_free_path_along_best_axis_1e-16_ohm_m2": 10.1, "resistivity_times_mean_free_path_along_worst_axis_1e-16_ohm_m2": 21.4}, "structure": {"cell": {"a": 3.995, "c": 11.97}, "sites": [["Zr", "2g", 0, 0, 0.3271], ["Pd", "1a", 0, 0, 0], ["Pt", "1c", 0.5, 0.5, 0], ["Pt", "2e", 0, 0.5, 0.5], ["Pt", "2h", 0.5, 0.5, 0.3333], ["Pt", "4i", 0, 0.5, 0.1664]], "relaxed_in": "r²SCAN", "starting_structure": "a calculated one from the Alexandria database"}, "ground_state": {"method": "r²SCAN", "program": "dft", "energy_above_hull_meV_per_atom": 7, "magnetic_order": "none"}, "notes_on_the_results": {"notes": ["The plasma frequency is 4.51 eV in the ab plane and 2.96 along c, with a root mean square of 4.06. On their own k-mesh, these sums have 0.82 states per eV and atom at the Fermi level.", "The resistivity times λ is 10.1 × 10⁻¹⁶ Ω m² in the ab plane and 21.4 along c, with a harmonic mean of 12.2."]}, "run_times": {"this_property": ["r²SCAN single point with band energies (12 atoms, 256 k-points, bands at 50 k-points): 33 s on 4 vCPUs (Intel Xeon).", "r²SCAN single point with band energies, 9 runs (12 atoms, 256 k-points): from 12 s (bands at 126 k-points) to 30 s (bands at 320 k-points) on 16 vCPUs, summing to 3.2 min.", "BoltzTraP2, band interpolation and Boltzmann transport, 5 runs (12 atoms, 9 bands): from 5 s (50 irreducible k-points) to 34 s (1,734 irreducible k-points) on 4 vCPUs (AMD EPYC), summing to 60 s.", "Together these used 57 vCPU-minutes."]}}